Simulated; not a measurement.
{"formula": "Gd2Ni3Si5", "space_group": "Ibam", "property": "magnetic ground state among collinear orders", "method": {"name": "r²SCAN", "program": "dft", "known_error": "On compounds whose moments are Gd's in our tests, it told rightly whether a magnet has a net moment or is an antiferromagnet in 74 of 88, and gave a net moment to 14 of the 68 antiferromagnets. Its competing phases and elements may have used any of our builds. Put on one zero, their energies agreed within 0.13 meV per atom in nine of ten, but about one magnetic run in fifty ended in another state."}, "notes": ["The moments are spins alone, and a site's is that within a sphere whose radius is about 0.4 of its atom's shortest bond.", "r²SCAN can choose the wrong magnetic order in a metal."], "caution": "Some of these results are doubtful; see the notes after them.", "structure": {"cell": {"a": 9.556, "b": 11.134, "c": 5.658}, "sites": [["Gd", "8j", 0.2373, 0.3693, 0], ["Ni", "4a", 0, 0, 0.25], ["Ni", "8j", 0.1126, 0.6332, 0], ["Si", "4b", 0.5, 0, 0.25], ["Si", "8g", 0, 0.236, 0.25], ["Si", "8j", 0.1496, 0.1081, 0]], "relaxed_in": "r²SCAN", "starting_structure": "a calculated one from the Open Quantum Materials Database"}, "values": {"magnetic_order": "antiferromagnetic", "kind_of_order_is_decided_in_this_method": false, "net_moment_μB_per_formula_unit": 0.0, "site_moments_μB": {"Gd": [7.04, -7.04]}, "list_of_orders": [{"order": "the ground state's order (spins opposed in none of the Gd–Gd pairs at 3.89 Å, all at 4.06 Å, none at 5.35 Å and all at 5.39 Å)", "energy_meV_per_magnetic_atom": -2.9}, {"order": "spins opposed in half of the Gd–Gd pairs at 3.89 Å, half at 4.06 Å, half at 5.35 Å and none at 5.39 Å", "energy_meV_per_magnetic_atom": -1.2}, {"order": "spins opposed in all of the Gd–Gd pairs at 3.89 Å, none at 4.06 Å, none at 5.35 Å and none at 5.39 Å", "energy_meV_per_magnetic_atom": -0.7}, {"order": "spins opposed in none of the Gd–Gd pairs at 3.89 Å, all at 4.06 Å, all at 5.35 Å and none at 5.39 Å", "energy_meV_per_magnetic_atom": -0.6}, {"order": "parallel spins", "energy_meV_per_magnetic_atom": 0}]}, "ground_state": {"method": "r²SCAN", "program": "dft", "energy_above_hull_meV_per_atom": 0}, "notes_on_the_results": {"notes": ["By their coarse meshes of k-points, the list's energies can be several meV off.", "The magnetic order is undecided, since the lowest states are too close to rank with confidence. One of them has a net moment of 14.1 μB per formula unit, and the values are for another. Spins are parallel out to 3.89 Å, and opposed in all of the Gd–Gd pairs at 4.06 Å and in none at 5.35 Å. The spins form (010) layers 2.7 to 2.9 Å apart, two up and two down.", "This is the lowest state found from ten collinear starts. The list's distances and energies, per Gd, are from rougher runs with fewer k-points, on the structure relaxed from parallel spins. With the two compared states relaxed and with the full k-points, this state lies 2.6 meV per Gd below parallel spins. The list leaves out further states, from −0.5 up."]}}